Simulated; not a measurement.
{"formula": "CaCo4As2", "space_group": "P4_2/mnm", "property": "relaxed structure and formation energy", "method": {"name": "r²SCAN", "program": "dft", "known_error": "On magnetic metals in our tests, it missed measured formation enthalpies by 0.08 eV per atom and volumes by 2% on average. Its competing phases and elements may have used any of our builds. Put on one zero, their energies agreed within 0.13 meV per atom in nine of ten, but about one magnetic run in fifty ended in another state."}, "notes": ["A learned potential took the relaxation's first steps, and DFT finished it. No distortion of lower symmetry was looked for, except any that an order of spins or orbitals brings, so the crystal may be unstable against one.", "The hull is built from a list of measured and predicted phases of these elements, in the same method. Most of those were relaxed by a learned potential and then loosely by DFT, which in a few left the potential's cell as it was.", "In our tests the cohesive energies of 22 transition metals missed by 0.4 eV per atom on average, and a compound carries its elements' errors in proportion.", "The states at the Fermi level are averaged over about 0.1 eV.", "Our list of phases has no other structure of this formula, so none was compared.", "r²SCAN puts the magnetic metals Cr, Fe and Co too low in energy beside many of their compounds, so one that has been made can seem unstable, most of all where that element is among its competing phases. In our tests, the formation energies of CoSb, Co₂P, Zr₂Co, HfCo₂, FeGe, FeSi and Cr₃Si lay about 0.1 to 0.2 eV per atom above measured ones, but those of Pt's alloys with Cr or Fe (CrPt₃, FePt, FePt₃ and Fe₃Pt) lay about as far below.", "r²SCAN can give a metal moments that are too large, or that the real one lacks, and can choose the wrong order."], "values": {"formation_energy_eV_per_atom": -0.329, "energy_above_hull_meV_per_atom": 99, "cohesive_energy_eV_per_atom": 4.15, "band_gap_eV": 0.0, "states_at_fermi_level_per_eV_per_atom": 0.7, "unenhanced_sommerfeld_coefficient_mJ_per_K2_per_mol_of_atoms": 1.65, "density_g_per_cm3": 7.05, "volume_Å3_per_atom": 14.32, "magnetic_order": "ferromagnetic", "kind_of_order_is_decided_in_this_method": true, "net_moment_μB_per_formula_unit": 6.56, "dimensions_of_bonding": 3, "is_polar": false, "nearest_neighbours_Å": {"Co–As": 2.4, "Ca–As": 2.9}, "neighbours": {"Ca": "6 As (2 at 2.90 and 4 at 2.93 Å) [CaAs₆ octahedron, angles 81 to 99°]", "Co": "3 As (1 at 2.40 and 2 at 2.45 Å) and 6 Co (1 at 2.43, 4 at 2.57 and 1 at 2.77 Å) [1 more As at 3.25 Å]", "As": "6 Co (2 at 2.40 and 4 at 2.45 Å) and 3 Ca (1 at 2.90 and 2 at 2.93 Å)"}, "shortest_distances_of_other_pairs_Å": {"Ca–Co": 3.19, "Ca–Ca": 3.82}, "lowest_mixture_of_other_formulas": [{"formula": "Co", "share_of_atoms": 0.5}, {"formula": "CaAs", "space_group": "P-62m", "share_of_atoms": 0.286, "formation_energy_eV_per_atom": -1.288, "structure_is_from": "the Materials Project"}, {"formula": "CoAs2", "space_group": "P2_1/c", "share_of_atoms": 0.214, "formation_energy_eV_per_atom": -0.277, "structure_is_from": "the Materials Project"}], "energy_above_that_mixture_meV_per_atom": 99}, "structure": {"cell": {"a": 7.248, "c": 3.816}, "sites": [["Ca", "2a", 0, 0, 0], ["Co", "8i", 0.1449, 0.5844, 0], ["As", "4f", 0.2829, 0.2829, 0]], "relaxed_in": "r²SCAN", "before_relaxation": {"source": "a calculated one from the Alexandria database", "space_group": "P4_2/mnm", "cell": {"a": 7.297, "c": 3.661}, "sites": [["Ca", "2a", 0, 0, 0], ["Co", "8i", 0.1504, 0.5785, 0], ["As", "4f", 0.2753, 0.2753, 0]]}}, "notes_on_the_results": {"notes": ["Through its 6 As, Ca shares edges with 2 Ca and 12 Co, and corners with 8 Ca (Ca–As–Ca 139°) and 12 Co. Through its 3 As, Co shares edges with 3 Ca and 1 Co, and corners with 3 Ca and 13 Co (Co–As–Co 64 to 149°).", "The formation energy is relative to fcc Ca, ferromagnetic fcc Co (lower in r²SCAN than its usual form) and black As (not its usual form)."]}, "run_times": {"relaxation_and_ground_state": ["The learned potential PET-OMat, first guess at the structure, which DFT may not use (14 atoms): 6 s on 4 vCPUs (AMD EPYC).", "r²SCAN single point, 10 runs (14 atoms): from 17 s (160 k-points, light settings) to 72 s (160 k-points, spin-polarised, light settings) on 4 vCPUs (Intel Xeon), summing to 6.2 min.", "r²SCAN single point, 13 runs (spin-polarised): from 14 s to 39 s (both of those: 28 atoms, 96 k-points, light settings) on 16 vCPUs, summing to 5.8 min.", "r²SCAN relaxation, 5 runs (14 atoms, spin-polarised): from 23 s (180 k-points, 6 steps) to 71 s (180 k-points, 7 steps) on 16 vCPUs (Intel Xeon), summing to 3.6 min.", "r²SCAN single point with band energies (14 atoms, 448 k-points, bands at 138 k-points, spin-polarised): 62 s on 16 vCPUs (Intel Xeon).", "Together these used 3.2 vCPU-hours."]}}